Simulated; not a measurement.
{"formula": "Sr2CaIrO6", "space_group": "I4/m", "property": "band gap", "method": {"name": "HSE06, without phonons or spin–orbit coupling", "program": "dft", "known_error": "In our one test on a magnet of a 4d or 5d metal HSE06's gap was about 2 eV wider than the measured one, and in 44 magnetic insulators of 3d metals it missed by 0.7 eV on average."}, "notes": ["Whether the gap is direct is judged in the zone of the magnetic cell, which is twice as large as the crystal's primitive cell and folds its bands.", "Spin–orbit coupling, which is left out, may change this gap.", "The remaining notes are on the crystal's structure and ground state.", "The magnetic orders were compared without spin–orbit coupling, which is strong on Ir, and can change which is lowest.", "r²SCAN can choose the wrong magnetic order, or give one to a crystal that really has none."], "caution": "Some of these results are doubtful; see the notes after them.", "structure": {"cell": {"a": 5.744, "c": 8.324}, "sites": [["Sr", "4d", 0, 0.5, 0.25], ["Ca", "2a", 0, 0, 0], ["Ir", "2b", 0, 0, 0.5], ["O", "4e", 0, 0, 0.2684], ["O", "8h", 0.2105, 0.3319, 0]], "relaxed_in": "r²SCAN", "starting_structure": "a calculated one from the Open Quantum Materials Database"}, "values": {"band_gap_eV": 1.73, "gap_type": "indirect", "least_direct_gap_eV": 2.02, "band_gap_with_spin_orbit_eV": null}, "ground_state": {"method": "r²SCAN", "program": "dft", "energy_above_hull_meV_per_atom": 13, "band_gap_eV": 0.55, "band_gap_with_spin_orbit_eV": 0.58, "magnetic_order": "antiferromagnetic"}, "notes_on_the_results": {"notes": ["HSE06 can hold up moments and open a false gap in a compound of a 4d or 5d metal that is really a metal, as many ruthenates and molybdates are.", "HSE06 with spin–orbit coupling isn't set up here for magnets. The change that the coupling makes in r²SCAN would leave a gap of 1.76 eV, but what it does to this partly filled shell there needn't hold in HSE06.", "The remaining notes are on the crystal's structure and ground state.", "The crystal lies 13 meV per atom above another structure of this formula, one from the Materials Project in space group P2_1/c."]}, "run_times": {"this_property": ["HSE06 single point with band energies (20 atoms, 32 k-points, bands at 1 k-point, spin-polarised): 23 s on 16 vCPUs (AMD EPYC)."]}}